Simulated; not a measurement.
{"formula": "C6H15BrN2O4", "space_group": "P2_1", "property": "relaxed structure and formation energy", "method": {"name": "r²SCAN+rVV10", "program": "dft", "known_error": "On molecular and organic crystals with hydrogen in our tests, none with a Hubbard U, it put 14 formation energies 0.1 eV per atom below their measured enthalpies, and made volumes 5% too small, on average. Its competing phases and elements may have used any of our builds. Put on one zero, their energies agreed within 0.13 meV per atom in nine of ten, but about one magnetic run in fifty ended in another state."}, "notes": ["The hull is built from a list of measured and predicted phases of these elements, in the same method. Most of those were relaxed by a learned potential and then loosely by DFT, which in a few left the potential's cell as it was.", "The formation energy leaves out zero-point energy, which matters with so much hydrogen, and in our tests those of compounds rich in N–H bonds lay 0.06 to 0.19 eV per atom below their measured enthalpies.", "The cohesive energy is relative to free atoms, and not to free molecules.", "An organic compound can lie far above the hull and still keep, since its bonds change only over high barriers.", "The groups are judged by their atoms' distances, and leave out bonds to metals.", "A label such as C1 counts that element's sites, in the structure's order.", "The formation energy is relative to graphite, H₂ molecules, O₂ molecules, N₂ molecules and solid Br₂.", "Our list of phases has no other structure of this formula, so none was compared.", "In a crystal of molecules, the gap in r²SCAN+rVV10 was typically 35 to 45% narrower than by G₀W₀ in our tests."], "values": {"formation_energy_eV_per_atom": -0.542, "energy_above_hull_meV_per_atom": 99, "cohesive_energy_eV_per_atom": 4.25, "band_gap_eV": 5.43, "gap_is_direct": false, "least_direct_gap_eV": 5.44, "density_g_per_cm3": 1.65, "volume_Å3_per_atom": 9.31, "magnetic_order": "none", "covalent_groups_of_non_metals_per_formula_unit": {"C3H8NO2": 1, "C3H7NO2": 1}, "dimensions_of_bonding": 0, "is_polar": true, "nearest_neighbours_Å": {"H–N": 1.03, "C–H": 1.09, "H–O": 1.1, "C–O": 1.23, "H–Br": 2.31}, "neighbours": {"C1 and C2": "3 H at 1.09 Å and 1 C at 1.52 Å", "C3 and C4": "1 H at 1.09 Å, 1 N at 1.48 to 1.49 Å and 2 C at 1.52 Å", "C5 and C6": "2 O at 1.23 to 1.29 Å (126° apart) and 1 C at 1.52 Å", "H1, H2, H3, H4, H5, H6, H8 and H9": "1 C at 1.09 Å", "H7": "2 O at 1.10 and 1.33 Å (171° apart)", "H10, H11, H13 and H14": "1 N at 1.03 to 1.04 Å, facing 1 Br at 2.31 to 2.39 Å (N–H···Br 165 to 176°)", "H12": "1 N at 1.03 Å, facing 1 Br at 2.51 Å (N–H···Br 163°)", "H15": "1 N at 1.04 Å, facing 1 O at 1.73 Å (N–H···O 157°)", "O1": "1 H at 1.10 Å and 1 C at 1.29 Å", "O2": "1 C at 1.27 Å and 1 H at 1.33 Å", "O3 and O4": "1 C at 1.23 to 1.25 Å", "N1 and N2": "3 H at 1.03 to 1.04 Å and 1 C at 1.48 to 1.49 Å", "Br": "4 H at 2.31 to 2.39 Å"}, "lowest_mixture_of_other_formulas": [{"formula": "H2O", "space_group": "R-3", "share_of_atoms": 0.321, "formation_energy_eV_per_atom": -1.067, "structure_is_from": "the Materials Project"}, {"formula": "NH3·H2O", "space_group": "Pbca", "share_of_atoms": 0.25, "formation_energy_eV_per_atom": -0.675}, {"formula": "NH4Br", "space_group": "P-43m", "share_of_atoms": 0.214, "formation_energy_eV_per_atom": -0.6, "structure_is_from": "the Materials Project"}, {"formula": "C", "share_of_atoms": 0.214}], "energy_above_that_mixture_meV_per_atom": 99}, "measured": ["The calculation began from the structure of COD 2211302 (Fischer, Acta Crystallographica E, 2006, doi:10.1107/S1600536806048288).", "Measured: volume 9.84 Å³/atom (299 K, diffraction)."], "structure": {"cell": {"a": 9.123, "b": 5.158, "c": 11.088, "beta": 91.1}, "sites": [["C", "2a", 0.1182, 0.0384, 0.3869], ["C", "2a", 0.1166, 0.0037, 0.8859], ["C", "2a", 0.2761, 0.9729, 0.3601], ["C", "2a", 0.2692, 0, 0.9432], ["C", "2a", 0.2974, 0.7023, 0.3086], ["C", "2a", 0.2959, 0.2356, 0.0233], ["H", "2a", 0.0519, 0.0183, 0.305], ["H", "2a", 0.0357, 1.0065, 0.9568], ["H", "2a", 0.0745, 0.9094, 0.4556], ["H", "2a", 0.1005, 0.1751, 0.8293], ["H", "2a", 0.1104, 0.2383, 0.4187], ["H", "2a", 0.0978, 0.8312, 0.8308], ["H", "2a", 0.2208, 0.4651, 0.1764], ["H", "2a", 0.285, 0.826, 0.998], ["H", "2a", 0.3177, 0.1094, 0.2938], ["H", "2a", 0.351, 0.8527, 0.5307], ["H", "2a", 0.3485, 0.174, 0.5138], ["H", "2a", 0.3804, 0.1596, 0.7982], ["H", "2a", 0.3708, 0.8362, 0.7941], ["H", "2a", 0.4794, 0.9984, 0.4478], ["H", "2a", 0.4864, -0.0175, 0.894], ["O", "2a", 0.2062, 0.6542, 0.2212], ["O", "2a", 0.2176, 0.2422, 0.1164], ["O", "2a", 0.3943, 0.5564, 0.3475], ["O", "2a", 0.3883, 0.401, 0.9933], ["N", "2a", 0.37, 0.0016, 0.4702], ["N", "2a", 0.3845, -0.0056, 0.85], ["Br", "2a", 0.2962, 0.5065, 0.6546]], "relaxed_in": "r²SCAN+rVV10", "before_relaxation": {"source": "a measured one from the Crystallography Open Database", "space_group": "P2_1", "cell": {"a": 9.485, "b": 5.168, "c": 11.258, "beta": 92.97}, "sites": [["C", "2a", 0.1155, 0, 0.3899], ["C", "2a", 0.1265, 0.011, 0.8748], ["C", "2a", 0.2671, 0.9725, 0.3559], ["C", "2a", 0.2741, 0.011, 0.9366], ["C", "2a", 0.2961, 0.7053, 0.3014], ["C", "2a", 0.2987, 0.2482, 0.012], ["H", "2a", 0.057, 0.0436, 0.3206], ["H", "2a", 0.0582, 0.9653, 0.9312], ["H", "2a", 0.084, 0.8395, 0.4223], ["H", "2a", 0.1055, 0.1798, 0.8433], ["H", "2a", 0.1093, 0.1343, 0.4483], ["H", "2a", 0.1234, 0.8868, 0.8112], ["H", "2a", 0.2097, 0.5092, 0.1962], ["H", "2a", 0.2842, 0.8579, 0.9874], ["H", "2a", 0.2867, 0.1062, 0.2973], ["H", "2a", 0.3446, 0.8926, 0.5163], ["H", "2a", 0.3549, 0.1669, 0.4895], ["H", "2a", 0.3649, 0.1244, 0.7926], ["H", "2a", 0.3827, 0.8484, 0.813], ["H", "2a", 0.4529, 0.985, 0.44], ["H", "2a", 0.4676, 0.0324, 0.8831], ["O", "2a", 0.2118, 0.6645, 0.2112], ["O", "2a", 0.2144, 0.2649, 0.0974], ["O", "2a", 0.3885, 0.5655, 0.3425], ["O", "2a", 0.3901, 0.4028, 0.9896], ["N", "2a", 0.3645, 0.008, 0.4608], ["N", "2a", 0.3832, 0.003, 0.8474], ["Br", "2a", 0.3082, 0.511, 0.6506]]}}, "notes_on_the_results": {"notes": ["DFT reaches this structure both by itself and after a learned potential has taken the relaxation's first steps. No distortion of lower symmetry was looked for, except any that an order of spins or orbitals brings, so the crystal may be unstable against one.", "Its volume ends 5% smaller than in the measured structure from which it began. The calculation leaves out thermal and zero-point expansion.", "The strongest bonds, judged by their lengths, form separate C₆H₁₅O₄N₂ groups and single Br atoms, and the shortest contact between those is H–O at 1.73 Å. That joins two of one kind of part, and not parts of different kinds. Between atoms other than H it is O–N at 2.72 Å.", "The relaxed crystal is itself among the listed phases, and the Materials Project or the COD lists a sample in its space group.", "No moments survive from a start with parallel spins.", "The band gap is indirect, from the zone-boundary point k = (0.5, 0, 0) to Γ. The least direct gap lies at Γ. Here k is in the reciprocal axes of the conventional cell."]}, "run_times": {"relaxation_and_ground_state": ["The learned potential PET-MAD, first guess at the structure, which DFT may not use (56 atoms): 36 s on 4 vCPUs (AMD EPYC).", "r²SCAN+rVV10 single point, 2 runs (56 atoms, 24 k-points, spin-polarised): 18 to 20 s each on 16 vCPUs (AMD EPYC).", "r²SCAN+rVV10 relaxation, 4 runs (56 atoms): from 15 s (12 k-points, 4 steps) to 38 s (24 k-points, 13 steps) on 16 vCPUs (AMD EPYC), summing to 93 s.", "r²SCAN+rVV10 single point with band energies, 2 runs (56 atoms, 24 k-points): 21 s (bands at 36 k-points) and 28 s (bands at 55 k-points) on 16 vCPUs (AMD EPYC).", "Together these used 50 vCPU-minutes."]}}